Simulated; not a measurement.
{"formula": "Ti2MoRh9", "space_group": "P4/mmm", "property": "Bader charges", "method": {"name": "r²SCAN, with Bader's analysis of the density", "program": "our DFT code", "known_error": "In our tests on over 100 crystals, our DFT code's and VASP's mean charges of an element differed by 0.01 e in the median, and by about 0.3 e at most, in perchlorates, where our DFT code's match a calculation with all the electrons."}, "notes": ["Sites are numbered by element in the order of the structure's list, and are given only where an element's atoms differ by 0.05 e or more.", "A Bader charge is not an oxidation state: in a salt it's usually smaller, and in an alloy it also counts how the atoms share the space.", "Our own script averages the atoms' charges, and gives any maximum of the density on a bond between two like atoms of a non-metal or metalloid to those atoms.", "Electrons between the atoms, as in an electride, count as an atom's unless the density has a maximum there."], "values": {"mean_charges_e": {"Ti": 1.56, "Mo": 1.06, "Rh": -0.46}, "charges_of_unlike_sites_e": {"Rh1": -0.34, "Rh2": -0.54, "Rh3": -0.53, "Rh4": -0.42}, "mean_basin_volumes_Å3": {"Ti": 8.9, "Mo": 12.3, "Rh": 15.3}}, "structure": {"cell": {"a": 3.822, "c": 11.482}, "sites": [["Ti", "2g", 0, 0, 0.3376], ["Mo", "1a", 0, 0, 0], ["Rh", "1c", 0.5, 0.5, 0], ["Rh", "2e", 0, 0.5, 0.5], ["Rh", "2h", 0.5, 0.5, 0.3323], ["Rh", "4i", 0, 0.5, 0.164]], "relaxed_in": "r²SCAN", "starting_structure": "a calculated one from the Alexandria database"}, "ground_state": {"method": "r²SCAN", "program": "our DFT code", "energy_above_hull_meV_per_atom": 0, "magnetic_order": "none"}, "run_times": {"this_property": ["Our DFT code, r²SCAN single point with Bader charges (12 atoms, 486 k-points): 64 s on 4 vCPUs (Intel Xeon)."]}}